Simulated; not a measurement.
{"formula": "GaTa2F11", "space_group": "Ibam", "property": "band gap", "method": {"name": "HSE06, without phonons or spin–orbit coupling, but for the values that name the coupling", "program": "dft", "known_error": "We have no test on such crystals, and in our tests on other compounds of early transition metals HSE06 was usually wider than the measured gap, mostly an edge of absorption, by 0.4 to 1.0 eV."}, "notes": ["The change that spin–orbit coupling makes to the gap is from HSE06 made self-consistent with it.", "Coordinates of k are in the reciprocal axes of the conventional cell."], "values": {"band_gap_eV": 4.5, "gap_type": "indirect, but nearly direct", "valence_top_at": "zone-boundary point k = (0, 0, 1)", "conduction_bottom_at": "Γ", "least_direct_gap_eV": 4.53, "least_direct_gap_at": "zone-boundary point k = (0, 0, 1)", "band_gap_with_spin_orbit_eV": 4.39, "least_direct_gap_with_spin_orbit_eV": 4.41}, "structure": {"cell": {"a": 7.853, "b": 10.097, "c": 11.927}, "sites": [["Ga", "4a", 0, 0, 0.25], ["Ta", "8j", 0.1143, 0.3144, 0], ["F", "4d", 0.5, 0, 0], ["F", "8j", 0.1342, 0.7103, 0], ["F", "16k", 0.0993, 0.181, 0.1115], ["F", "16k", 0.2376, 0.4038, 0.1129]], "relaxed_in": "r²SCAN", "starting_structure": "a calculated one from the Alexandria database"}, "ground_state": {"method": "r²SCAN", "program": "dft", "energy_above_hull_meV_per_atom": 58, "band_gap_eV": 3.76, "band_gap_with_spin_orbit_eV": 3.64, "magnetic_order": "none"}, "run_times": {"this_property": ["HSE06 single point with band energies (28 atoms, 16 k-points, bands at 3 k-points): 25 s on 16 vCPUs (AMD EPYC).", "HSE06 single point (28 atoms, 16 k-points): 40 s on 16 vCPUs (AMD EPYC).", "HSE06+SOC single point (28 atoms, 16 k-points): 92 s on 32 vCPUs (AMD EPYC).", "Together these used 66 vCPU-minutes."]}}